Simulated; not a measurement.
{"formula": "BaInVF6", "space_group": "P3m1", "property": "band gap", "method": {"name": "HSE06, without phonons or spin–orbit coupling", "program": "dft", "known_error": "In our tests on 44 magnetic insulators of 3d metals, HSE06 missed the measured gap, mostly an edge of absorption, by 0.7 eV on average, and was usually too wide."}, "notes": ["The least direct gap is taken within one spin.", "Excitations within a partly filled d shell can absorb light far below this gap.", "HSE06 with spin–orbit coupling isn't set up here for magnets.", "Spin–orbit coupling, which is left out, may change this gap.", "The remaining notes are on the crystal's structure and ground state.", "r²SCAN+U can choose the wrong magnetic order, or give one to a crystal that really has none."], "caution": "The crystal's structure or ground state is in some doubt; see the notes after the results.", "structure": {"cell": {"a": 5.814, "c": 4.627}, "sites": [["Ba", "1a", 0, 0, 0], ["In", "1b", "1/3", "2/3", 0.4671], ["V", "1c", "2/3", "1/3", 0.685], ["F", "3d", 0.5075, 0.4925, 0.9221], ["F", "3d", 0.8346, 0.1654, 0.4743]], "relaxed_in": "r²SCAN+U (U = 1 eV on V)", "starting_structure": "a calculated one from the Alexandria database"}, "values": {"band_gap_eV": 3.15, "gap_type": "indirect", "valence_top_at": "H", "conduction_bottom_at": "Γ", "least_direct_gap_eV": 3.3, "least_direct_gap_at": "H", "band_gap_with_spin_orbit_eV": null, "sizes_of_the_largest_moments_within_atomic_spheres_μB": {"V": 1.54}}, "ground_state": {"method": "r²SCAN+U", "program": "dft", "energy_above_hull_meV_per_atom": 49, "band_gap_eV": 1.75, "magnetic_order": "ferromagnetic", "kind_of_order_is_decided_in_this_method": false}, "notes_on_the_results": {"notes": ["Both edges belong to the majority spin.", "The remaining notes are on the crystal's structure and ground state.", "The magnetic order is undecided, since the lowest states are too close to rank with confidence.", "The gap depends on the order: in r²SCAN+U and on the same k-points, another state, with opposed spins and no net moment, has a gap that is 0.10 eV wider."]}, "run_times": {"this_property": ["HSE06 single point with band energies (9 atoms, 60 k-points, bands at 3 k-points, spin-polarised): 32 s on 16 vCPUs (AMD EPYC)."]}}